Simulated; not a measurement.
{"formula": "Cs", "space_group": "Im-3m", "property": "relaxed structure and ground state", "method": {"name": "rVV10", "program": "VASP 6.6.1", "in_general": "The crystal is relaxed with density functional theory in VASP, a plane-wave PAW code, using rVV10, a nonlocal van der Waals functional, with spin. DFT starts from a learned potential's guess (PET-MAD or PET-OMat) where that lies near the starting structure, and from the starting structure too where the guess goes far. A few collinear magnetic orders are tried wherever a moment survives, and the relaxation keeps the starting symmetry unless such an order lowers it. All this is at 0 K, for perfectly ordered crystals, without zero-point energy, spin–orbit coupling or a Hubbard U. VASP gives the energies, forces and stresses, and our own optimiser moves the atoms and the cell, with the stress corrected for the finite cutoff."}, "values": {"volume_Å3_per_atom": 100.24, "density_g_per_cm3": 2.2, "formation_energy_eV_per_atom": 0.0, "band_gap_eV": 0.0, "magnetic_order": "none"}, "structure": {"cell": {"a": 5.853}, "sites": [["Cs", "2a", 0, 0, 0]], "relaxed_in": "rVV10", "starting_structure": "a measured one from the Crystallography Open Database", "before_relaxation": {"space_group": "Im-3m", "cell": {"a": 6.067}, "sites": [["Cs", "2a", 0, 0, 0]]}}, "measured": ["Measured at 78 K: a = 6.067 Å (Barrett, Acta Crystallographica, 1956; COD 9011011). The relaxed volume is 10.2% smaller."], "notes_on_the_results": {"notes": ["Relaxed Cs: space group Im-3m, 1 atom in the primitive cell, 100.24 Å³ per atom, 2.20 g/cm³", "Neighbours: Cs has 8 Cs at 5.07 Å [cube].", "Formation energy: 0.000 eV per atom, from bcc Cs (space group Im-3m).", "Magnetism: no moments survive from a start with parallel spins.", "Band gap (rVV10): none, so it is a metal. The density of states at the Fermi level, averaged over about 0.1 eV, is 1.38 per eV per atom."]}, "run_times": {"this_calculation": ["VASP, rVV10 single point (1 atom, 32 k-points, spin-polarised, light settings): 15 s on 16 vCPUs (Intel Xeon).", "The learned potential PET-OMat, finite-difference Hessian to precondition DFT's relaxation, 3 runs (1 atom): 6 to 8 s each on 4 vCPUs (AMD EPYC), summing to 21 s.", "VASP, rVV10 relaxation, 3 runs (1 atom): from 35 s (8×8×8 k-mesh, 3 steps) to 72 s (8×8×8 k-mesh, 5 steps) on 16 vCPUs (Intel Xeon), summing to 2.5 min.", "VASP, rVV10 single point with band energies (1 atom, 8×8×8 k-mesh, bands at 68 k-points): 2.2 min on 16 vCPUs (AMD EPYC).", "Together these used 80 vCPU-minutes."]}}